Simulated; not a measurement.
{"step": "Si–H → H in one of that atom's back bonds, in a cell of charge −1", "site": "a dangling bond on Si, backed by three Si", "place": "0.5 Å into the Si from interface 2, the lower (001) face of Si under HfSiO₄", "stack": "HfSiO₄ on Si(001)", "series": ["H that leaves one passivated site, to end in a back bond (at H126, a dangling bond on Si, backed by three Si) in a stack of HfSiO₄ on Si(001), by the charge", "the step X–H → H in one of that atom's back bonds, in a cell of charge −1 (X is the site's own atom), at the dangling bonds in a stack of HfSiO₄ on Si(001)"], "model": "The clean cell has 234 atoms and is 10.9 × 10.9 Å in the plane. It repeats 17 Å of Si and 16 Å of amorphous HfSiO₄, with no vacuum. The cell is a periodic stack of 17 Å of Si(001), at its own r²SCAN lattice in the plane, and 16 Å of amorphous HfSiO₄, of about 5.5 g/cm³. The channel's two faces have 24 Si–O and 4 Si–H bonds, and 2 Si–Si between their own atoms. The film has just enough oxygen to close every shell. The learned potentials NEP89 and PET-MAD melted the film and cooled it over about 160 ps, with restraints that kept the faces' chosen bonds, the layers and a small dipole, and kept it from crystallising. It was chosen from several such quenches for a clean gap and a weak field in the channel, in r²SCAN. r²SCAN made and undid 24 defects in it, to let it settle, and relaxed its atoms and its period. A real interface has many local structures, and this is only one model.", "method": "Plane-wave PAW DFT in our DFT code, with waves that fade out about a cutoff of 510 eV and end at 561, the one k-point (¼, ¼, ¼) and 0.01 eV of Gaussian smearing. A model of springs sketched routes for this step, with its possible partners and the sides from which they meet. A learned potential followed those, and proposed 2 routes. The meta-GGA r²SCAN took a single point at each one's top, and relaxed the ends of each, with all atoms free in a fixed lattice. It ran a climbing-image nudged elastic band of five inner images on 1 of them. The values in the screened hybrid HSE06 and the double range-separated hybrid HISS are single points on r²SCAN's structures. A charge's periodic images are removed by this study's own solution of Komsa and Pasquarello's model for layered dielectrics. A band edge is the bulk's in the same functional, lined up by the potential in its layer. Every functional's start, top and end were solved with a search for lower electronic states. This is one step at one site of one model, and another mechanism can be lower. The energies have no vibrations, tunnelling or temperature.", "known_errors": "Against 10 measured activation energies of H₂'s reaction with dangling bonds and of the H's loss, with zero-point terms, HSE06 was 0.35 eV off on average (16% of their size). That missed our marks, but beat predicting no change between like cases. The others' mean misses were: HISS 0.36 eV (17%), r²SCAN 0.39 eV (18%). At the Si and Ge of a channel, its barriers counted from H₂ in the gas were on average 0.33 eV too low (21%), and its energies to free an H atom 0.48 eV too high (18%). Some of the measured barriers count from H₂ dissolved in the oxide, which could move that first error by 0.1 eV (6%) either way. Those are all in Si, SiGe, SiC or SiO₂, and no other material's, passivant's or step's energy was checked. In 162 cases drawn at random, a wider search from another seed found a top over 0.1 eV lower in r²SCAN for 11, by up to 1.05 eV (65% of its barrier). In 124 cases, VASP's r²SCAN barrier on the same structures differed by 0.01 eV on average (0.9%).", "notes": ["The hybrids' values are single points on r²SCAN's path.", "In HSE06, HISS and r²SCAN throughout the step a carrier stays in the stack's own bands, or on atoms further from the site, so the reacting atoms have another charge than the cell's, and the energies have no correction."], "conventions": "The reaction energy is the end's less the start's. Each is this route's own local minimum, with the reactants or the products side by side, and their lowest form can lie well under it. Atoms keep their numbers in the clean stack, but for added ones and the site's own H, which follow those, and z runs across the layers. Each near atom is given in one periodic image, so a bond may cross the cell's edge. An IAO charge is an atom's charge in our DFT code's intrinsic atomic orbitals. This thin cell's gap is wider than the bulk's, so it can hold a carrier on atoms that it would leave in a thick layer.", "bonds_in_r²SCAN": {"broken": ["Si5–Si8"], "formed": ["Si5–H235"]}, "barrier_eV": {"HSE06": 1.68, "HISS": 1.83, "r²SCAN": 1.58}, "reverse_barrier_eV": {"HSE06": 0.15, "HISS": 0.21, "r²SCAN": 0.13}, "reaction_energy_eV": {"HSE06": 1.53, "HISS": 1.63, "r²SCAN": 1.46}, "agreement_of_the_functionals": {"spread_of_the_barrier": "0.25 eV, or 15% of HSE06's barrier", "all_give_the_reaction_energy_one_sign": true}, "paths": {"r²SCAN": {"distance_along_it_angstrom": [0.0, 0.42, 0.91, 1.39, 1.89, 2.38, 2.84], "uncorrected_energy_eV": [0.0, 0.07, 0.43, 1.26, 1.58, 1.5, 1.46], "lengths_angstrom": {"Si5–Si8": [2.42, 2.39, 2.41, 2.72, 3.04, 3.23, 3.26], "Si5–H235": [3.22, 3.0, 2.55, 2.18, 1.88, 1.68, 1.62]}}}, "hydrogen's_vibrations_in_r²SCAN": {"moving_atoms_with_all_others_held": ["H235"], "harmonic_modes_per_cm": {"start": [574, 619, 2142], "top": ["286i", 612, 1922], "end": [449, 606, 1812]}, "zero_point_energy_to_add_eV": {"barrier": {"H": -0.05, "D": -0.035}, "reverse_barrier": {"H": -0.021, "D": -0.015}, "reaction_energy": {"H": -0.029, "D": -0.021}}}, "rates": {"about": "Estimates as (kT/h) exp(−barrier/kT), with any zero-point term above, and with no entropy or tunnelling. They are for atoms that already lie as at that end, so the supply of a reactant isn't in them. A barrier under 0.15 eV has none, nor has a path with no top between its ends, or an end that is held or that lies over a dip. The isotope ratio is from the harmonic partition functions of the modes above. An error of 0.1 eV is a factor of 18 at 125 °C, and of 6 at 400 °C.", "forward at 125 °C": {"log10_per_second": {"HSE06": -7.7, "HISS": -9.6, "r²SCAN": -6.4}, "spread_in_decades": 3.2, "rate_over_that_with_D_for_every_moving_H": 1.7}, "forward at 400 °C": {"log10_per_second": {"HSE06": 0.9, "HISS": -0.2, "r²SCAN": 1.7}, "spread_in_decades": 1.9, "rate_over_that_with_D_for_every_moving_H": 1.5}, "reverse at 125 °C": {"log10_per_second": {"HISS": 10.5}, "rate_over_that_with_D_for_every_moving_H": 1.4}, "reverse at 400 °C": {"log10_per_second": {"HISS": 11.7}, "rate_over_that_with_D_for_every_moving_H": 1.4}}, "electrons_in_HSE06": {"gap of Si, eV": 1.13, "start": {"iao_charges": {"H235": -0.06, "Si8": 0.06, "Si5": 0.62}, "hirshfeld_spins": {"Si73": 0.02, "Si76": 0.02, "Si78": 0.02, "Si79": 0.02}}, "top": {"iao_charges": {"H235": -0.06, "Si8": -0.09, "Si5": 0.74}, "hirshfeld_spins": {"Si78": 0.02, "Si88": 0.02, "Si73": 0.02, "Si76": 0.02}}, "end": {"iao_charges": {"H235": -0.15, "Si8": -0.04, "Si5": 0.82}, "hirshfeld_spins": {"Si78": 0.02, "Si79": 0.02, "Si81": 0.02, "Si88": 0.02}}}, "ends_in_r²SCAN": {"start": [{"atom": "H235", "bonds_angstrom": {"Si8": 1.49}}, {"atom": "Si8", "bonds_angstrom": {"H235": 1.49, "Si15": 2.344, "Si16": 2.35, "Si5": 2.416}, "bond_angles_degrees": [103.0, 108.8, 109.9, 110.2, 111.9, 112.7]}, {"atom": "Si5", "bonds_angstrom": {"O123": 1.631, "Si12": 2.383, "Si8": 2.416, "Si13": 2.453}, "bond_angles_degrees": [100.0, 101.9, 106.1, 108.5, 109.8, 129.2]}], "end": [{"atom": "H235", "bonds_angstrom": {"Si5": 1.616, "Si8": 1.67}, "bond_angles_degrees": [166.9]}, {"atom": "Si8", "bonds_angstrom": {"H235": 1.67, "Si15": 2.391, "Si16": 2.391}, "bond_angles_degrees": [85.8, 87.6, 101.4]}, {"atom": "Si5", "bonds_angstrom": {"O123": 1.606, "H235": 1.616, "Si12": 2.356, "Si13": 2.433}, "bond_angles_degrees": [93.3, 98.6, 104.4, 107.2, 113.8, 134.1]}]}, "near_atoms_in_r²SCAN_angstrom": {"start": {"H235": [0.87, -1.06, -0.45], "Si8": [0.44, -0.65, 0.92], "Si5": [-1.36, 0.94, 0.74], "O123": [-1.84, 0.91, -0.82], "O188": [-0.78, -0.79, -2.8], "Si16": [2.2, 0.27, 2.18], "Si15": [-0.54, -2.43, 2.09], "Si13": [-0.51, 2.82, 2.06], "Hf145": [-2.34, 0.42, -2.71], "O234": [2.15, 0.91, -2.93], "O118": [2.26, 3.01, 0.43], "Si12": [-3.15, 0.22, 2.14], "Si1": [3.36, 1.93, 0.98], "Si22": [0.87, 1.61, 3.57], "Si140": [0.11, -1.71, -3.77], "O159": [1.69, -1.68, -3.4], "Si23": [-1.87, -1.15, 3.58], "Si7": [-2.17, -3.53, 0.73], "Si6": [1.12, 4.08, 0.92], "O125": [-1.72, -3.96, -0.8], "Si211": [2.79, -0.47, -3.49], "Si4": [-4.44, -1.38, 1.02], "O137": [4.11, -0.85, -2.57], "O210": [-4.12, 2.21, -1.78], "Si19": [3.57, -1.13, 3.52], "Si24": [0.9, -3.82, 3.38], "H120": [-4.0, 3.77, -0.05]}, "top, those over 0.1 Å from the start": {"H235": [0.0, 0.0, 0.0], "Si8": [0.87, -1.03, 0.75]}, "end, those over 0.1 Å from the start": {"H235": [-0.27, 0.16, 0.79], "Si8": [0.87, -1.05, 0.59], "Si5": [-1.56, 1.13, 0.74], "Si15": [-0.45, -2.4, 2.05]}}, "other_routes_in_r²SCAN": ["Its end relaxed to the start's bonds, or most of the way."], "run_times": ["r²SCAN relaxation in our DFT code (234 atoms): 97 s on 16 vCPUs (AMD EPYC).", "r²SCAN single point with a search for lower states in our DFT code, 4 runs (234 atoms): 191 to 545 s each on 16 vCPUs (AMD EPYC, Intel Xeon).", "sketches of the reaction's routes from a model of springs: 6 s on 2 vCPUs (AMD EPYC).", "searches for saddles and their ends with a learned potential, and not DFT (234 atoms): 8 s on one shared H100.", "r²SCAN single point in our DFT code, 2 runs (234 atoms): 91 to 173 s each on 16 vCPUs (AMD EPYC, Intel Xeon).", "r²SCAN relaxation of a reaction's end in our DFT code, 4 runs (234 atoms): 191 to 894 s each on 16 vCPUs (AMD EPYC, Intel Xeon).", "r²SCAN elastic band in our DFT code (234 atoms): 1,652 s on 32 vCPUs (AMD EPYC 9755).", "HSE06 single point with a search for lower states in our DFT code (234 atoms): 1,103 s on 32 vCPUs (AMD EPYC).", "HSE06 single point with a search for lower states in our DFT code, 3 runs (234 atoms): 47 to 59 s each on one H100.", "HISS single point with a search for lower states in our DFT code, 4 runs (234 atoms): 65 to 75 s each on one H100.", "r²SCAN displacements of hydrogen in our DFT code, 3 runs (234 atoms): 415 to 1,073 s each on 16 vCPUs (AMD EPYC, Intel Xeon)."]}